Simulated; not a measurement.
{"formula": "ZrP2O7", "space_group": "P2_1/c", "property": "refractive index and optical absorption", "method": {"name": "r²SCAN by independent particles, moved to HSE06's gap, without excitons, local fields, phonons or spin–orbit coupling", "program": "dft", "known_error": "In our tests on 54 crystals with direct gaps over 1.2 eV, it missed the refractive index measured below the gap by 3% on average, while Abbe numbers were about a quarter too high, and absorption near the edge was often only half the measured."}, "notes": ["The onsets share the error of HSE06's gap. In our tests on 19 crystals other than halides to which it gave over 6 eV, HSE06 missed the measured gap, mostly an edge of absorption, by 0.65 eV on average, and was usually too narrow.", "The remaining notes are on the crystal's structure and ground state.", "The gap in r²SCAN is typically 20 to 30% too narrow, by our tests."], "structure": {"cell": {"a": 5.395, "b": 12.937, "c": 10.161, "beta": 122.13}, "sites": [["Zr", "4e", 0.0988, 0.1486, 0.3401], ["P", "4e", 0.3179, 0.6891, 0.5688], ["P", "4e", 0.4273, 0.0268, 0.6947], ["O", "4e", 0.1191, 0.6757, 0.3952], ["O", "4e", 0.1762, 0.7467, 0.1359], ["O", "4e", 0.1801, 0.5252, 0.1986], ["O", "4e", 0.3203, 0.1144, 0.5779], ["O", "4e", 0.36, 0.5751, 0.6367], ["O", "4e", 0.3852, 0.0502, 0.3259], ["O", "4e", 0.3831, 0.2297, 0.8848]], "relaxed_in": "r²SCAN", "starting_structure": "a guess, made by putting other elements into another crystal's structure, and relaxing or resizing it with learned potentials"}, "values": {"refractive_index_at_long_wavelengths": 1.61, "electronic_permittivity": 2.6, "refractive_index_at_589_nm": 1.63, "refractive_index_at_589_nm_by_polarisation": {"along b": 1.62, "perpendicular to the ab plane": 1.62, "along a": 1.65}, "birefringence_at_long_wavelengths": 0.021, "birefringence_at_589_nm": 0.023, "abbe_number": 51, "onset_of_direct_absorption_at_1_per_μm_eV": 6.54, "onset_above_band_gap_eV": 0.19, "onset_of_direct_absorption_at_10_per_μm_eV": 6.78, "direct_absorption_at_589_nm_per_μm": 0, "efficiency_of_an_ideal_solar_cell_0.5_μm_thick_by_direct_absorption_percent": 0.0}, "ground_state": {"method": "r²SCAN", "program": "dft", "energy_above_hull_meV_per_atom": 0, "magnetic_order": "none"}, "notes_on_the_results": {"notes": ["Every transition is moved up by 1.20 eV, which makes the least direct gap 6.36 eV, as in HSE06. That is also its band gap, to within 0.02 eV.", "The transition across r²SCAN's least direct gap, at Γ, is forbidden or nearly so: its Kane energy 2|p|²/m is under 0.01 eV. The first transition at that point whose mean Kane energy is 1 eV or more lies 0.42 eV higher.", "Some polarisation reaches 1 per μm at 6.46 eV, and at 6.68 eV all of them do, a spread of 0.22 eV. The first polarisation lies at 6° from a and the last perpendicular to the ab plane, 84° apart.", "Up to 13 eV, the mean ε₂, smoothed by 0.1 eV, has peaks of 3.4 at 7.5 eV and 2.8 at 12.1 eV."]}, "run_times": {"this_property": ["HSE06 single point with band energies (40 atoms, 12 k-points, bands at 6 k-points): 27 s on 32 vCPUs (AMD EPYC).", "r²SCAN single point with independent-particle optics (40 atoms, 36 k-points, 18-point k-mesh for the optics, 273 bands, k·p interpolation between the k-points): 55 s on 16 vCPUs (AMD EPYC).", "r²SCAN single point with independent-particle optics (40 atoms, 36 k-points, 1 k-point for the optics, 98 empty bands): 23 s on 16 vCPUs (AMD EPYC).", "Together these used 35 vCPU-minutes."]}}